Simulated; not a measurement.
{"title": "Dissociative adsorption, on bare Al(111): MoO₂Cl₂ dissociates at its bond to Cl", "sort": "dissociative adsorption", "process": "Steps of this sort occur in chemical vapour and atomic layer deposition. These molecules and this surface are one of many combinations that were calculated for comparison, and need not be a working process.", "equation": "MoO₂Cl₂ → MoO₂Cl* + Cl*", "notation": "A star marks what is bound to the surface.", "surface": "bare Al(111)", "molecules": ["MoO₂Cl₂, dichlorodioxomolybdenum"], "series": [{"series": "on several surfaces: MoO₂Cl₂ dissociates at its bond to Cl", "what_changes": "the surface", "here": "bare Al(111)"}, {"series": "on bare Al(111): a precursor of Mo dissociates at its bond to Cl", "what_changes": "the rest of the precursor", "here": "MoO₂Cl₂"}, {"series": "on bare Al(111): MoO₂Cl₂ dissociates at its bond to L", "what_changes": "which ligand L reacts", "here": "Cl"}, {"series": "on bare Al(111): MoO₂Cl₂ loses one Cl after another, the first as it arrives from the gas", "what_changes": "the number of ligands already lost", "here": 0}], "method": {"slab": "The slab was cut from the bulk crystal, with 4 atomic layers. The lowest 2 are held at the bulk's places. The cell has r²SCAN+rVV10's own lattice constants. For this record DFT relaxed all but the 32 held atoms of the slab's 64 (Al₆₄), in a periodic cell of 11.28 by 11.28 Å at 120° (1.10 nm²) that is 27.5 Å high.", "dft": "Plane-wave PAW DFT in our DFT code, with a cutoff of 540 eV (around which the plane waves fade out), a 3×3 mesh of k-points centred on Γ, Gaussian smearing of 0.2 eV and a dipole correction. Each gas is one molecule in a box, at the same cutoff. Structures were converged on r²SCAN+rVV10's own forces, to 0.03 eV/Å unless a doubt says otherwise, by our optimiser, in which a learned potential only chooses the next point. Each energy is then a single point with a search for lower electronic states, magnetic ones included. The values in rev-vdW-DF2 and RPBE are such single points on r²SCAN+rVV10's structures, and not those methods' own minima or saddles. RPBE has no dispersion term, so can put a state that dispersion binds, as it does a large adsorbed molecule, far too high.", "search": "Paths were searched with the potential PET-MAD (PET-MAD-S 1.6, learned from r²SCAN without spin), with D3(BJ) added. From 6 choices of reacting atoms it relaxed 160 poses with the bonds half made, tried to climb from 32 of them to saddles, and drove the bonds from 20 other starts, and found 21 paths, repeats included. The choices were of these sorts: over one Al atom; with the molecule's Mo brought to an Al atom bonded to nine Al, and its Cl to an Al atom bonded to nine Al; with only the ligand brought to an Al atom bonded to nine Al. A second learned potential made 192 further searches for saddles and relaxed 200 poses of the adsorbed gas. One of the lowest paths was then tried in DFT. A lower path, or another reaction altogether, may exist. Any barrier between the gas and the path's start wasn't searched for in DFT.", "zero_point_terms": "They are harmonic, from the vibrations of 6 atoms at and around the reacting bonds, with all the others held. Each is for r²SCAN+rVV10's own states, and needn't suit a method whose value is between others.", "warnings": "The optimiser's points go through the program's interface for dynamics, which can warn of a trajectory's energy whenever the search jumps to an unrelated structure. A real change of electronic state at a given structure shows against its single point, and is then listed as a doubt."}, "known_errors": ["This sort of step missed our check against measurements. Against 10 barriers from the gas to the dissociation of H₂, CH₄ and NH₃ on elemental metals, derived from experiments, r²SCAN+rVV10 was off by 0.34 eV on average (55% of their mean size), and too low in 9. Of 24 differences over 0.3 eV between those cases, r²SCAN+rVV10 had the right sign in 24, and was off by 0.26 eV (35%) on average. Most of the references are for a rigid face, where ours relaxes. That of H₂ on Ru is on the way in from the gas, where ours is a later saddle. No precursor was checked.", "In 97 random steps of this kind, searched with one potential, a second search with twice the tries found a path more than 0.1 eV lower, or one with no barrier, in 16, where barriers averaged 0.9 eV. Three slower ones hadn't ended, and neither search can find a mechanism that wasn't among its routes.", "On our structures, mostly of non-metals, VASP's single points repeated 133 of r²SCAN+rVV10's barriers to 0.008 eV on average (1% of their mean size), and 159 reaction energies to 0.012 eV (1%). A finer k-mesh moved such values by under 0.01 eV on average (under 1%), and by 0.17 eV at most.", "Energies are electronic ones, extrapolated to no smearing, with no zero-point, thermal or entropy terms and no spin–orbit coupling. They hold for this slab and coverage, and the slab's size wasn't varied for this case."], "doubts": ["Some of these results are doubtful; see the notes after them."], "reacting_bonds": {"site_and_mechanism": "over one Al atom (as the search began, since a pair that it drew together doesn't meet on the path)", "bonds_to_break": ["Mo65–Cl68"], "pairs_that_the_search_drew_together": ["Mo65–Al51", "Cl68–Al51"]}, "outcome": "No barrier was found along this path. DFT followed it downhill to the reacted state. It starts 0.40 eV below the reactants apart, with the gas's nearest atom 3.9 Å from one of the surface's.", "values": [{"quantity": "barrier from the path's start to its end", "definition": "No saddle was found, in r²SCAN+rVV10. The other methods didn't test that.", "eV": {"r²SCAN+rVV10": 0.0}}, {"quantity": "reaction energy", "definition": "The energy of the path's end less that of the reactants apart. It's negative where the step releases energy. The product is the minimum in which this path ends, and may not be the lowest.", "eV": {"r²SCAN+rVV10": -2.32, "rev-vdW-DF2": -2.16, "RPBE": -0.85}, "agreement": "The slab's 2 methods with dispersion agree on the sign, and span 0.16 eV, or 7% of r²SCAN+rVV10's value. RPBE, without dispersion, has the same sign as r²SCAN+rVV10.", "zero_point_term_to_add_eV": {"r²SCAN+rVV10": 0.0}}], "notes": ["DFT's first path had no barrier, and ended on the surface, before anything left, at -2.32 eV from the reactants apart in r²SCAN+rVV10. It then tried the proposed paths whose products the potential put lower. That gave no path, so this record gives the first."], "states": {"about": "All of these are r²SCAN+rVV10's, unless a key names another method. An atom's number is its place in the cell, and a bonded neighbour is any atom within about 1.3 times the sum of the covalent radii, which at a saddle can be a mere contact. Energies count from the surface before the step, with any arriving gas far away. Bader's charges are left out where their basins were doubtful, and on a slab with covalent bonds between like atoms, where their signs can mislead. Löwdin's are on another scale, and are too positive by the electrons that their orbitals miss, as their mean shows. Atoms' moments are Hirshfeld's. Where a molecule has no bound empty level, its LUMO is a state of its box. The dipole is the whole cell's, and is positive where its positive end is on top.", "in_order": [{"state": "the surface before the step", "is": "a minimum", "bonded_neighbours_Å": {"Al51": "9 Al at 2.82 to 2.83"}, "loewdin_charges_e": {"Al51": 0.05, "mean of all atoms": 0.05}, "work_function_eV": 4.14, "dipole_e_Å": 0.0}, {"state": "the arriving gas", "is": "a molecule of MoO₂Cl₂", "lengths_Å": {"Mo65–Cl68": 2.25}, "bonded_neighbours_Å": {"Mo65": "O66 1.68, O67 1.68, Cl69 2.25, Cl68 2.25", "Cl68": "Mo65 2.25"}, "bader_charges_e": {"Mo65": 2.46, "Cl68": -0.48}, "loewdin_charges_e": {"Mo65": 1.56, "Cl68": -0.27, "mean of all atoms": 0.04}, "homo_lumo_gap_eV": {"r²SCAN+rVV10": 4.18}}, {"state": "the path's start", "is": "no minimum, but the point from which DFT's free relaxation began, as the potential's search placed it", "energy_eV": -0.4, "lengths_Å": {"Mo65–Cl68": 2.27, "Mo65–Al51": 4.52, "Cl68–Al51": 3.95}}, {"state": "the path's end", "is": "a minimum", "energy_eV": -2.32, "lengths_Å": {"Mo65–Cl68": 3.12, "Mo65–Al51": 2.53, "Cl68–Al51": 3.77}, "bonded_neighbours_Å": {"Al51": "Mo65 2.53, 9 Al at 2.78 to 3.00", "Mo65": "O66 1.83, O67 1.83, Cl69 2.31, Al51 2.53, Al55 2.69, Al56 2.70", "Cl68": "Al52 2.21"}, "loewdin_charges_e": {"Al51": -0.07, "Mo65": 1.16, "Cl68": -0.29, "mean of all atoms": 0.05}, "moments_muB": {"cell": 0.69, "Al51": 0.0, "Mo65": 0.59, "Cl68": 0.0}, "work_function_eV": 5.08, "dipole_e_Å": -0.61, "other_bonds_since_the_reactants": "Al52–Cl68, Al55–Mo65, Al55–O67, Al56–Mo65 and Al56–O66 formed"}]}, "structures": {"about": "Positions in Å of the reacting groups and the atoms that hold them, with the vacuum along +z. The slab is periodic in its plane, so two bonded atoms may be printed a cell apart. The minima and saddles are r²SCAN+rVV10's.", "the path's start": "Al51 2.82 1.62 12.90; Al52 1.41 4.07 12.92; Al55 5.64 1.62 12.92; Al56 4.23 4.06 12.92; Mo65 3.28 2.60 17.28; O66 2.72 4.05 16.62; O67 4.83 2.31 16.69; Cl68 1.90 0.91 16.67; Cl69 3.33 2.75 19.54", "the path's end": "Al51 2.80 1.62 12.85; Al52 1.35 4.06 13.23; Al55 5.72 1.58 13.14; Al56 4.28 4.22 13.08; Mo65 3.94 2.35 15.00; O66 4.27 4.15 14.90; O67 5.60 1.60 14.95; Cl68 1.26 3.89 15.43; Cl69 2.76 0.92 16.37"}, "notes_on_the_results": {"doubts": ["Off the path, the search met a minimum at -3.61 eV in r²SCAN+rVV10, in which bonds have already changed (Al50–Mo65, Al52–O67, Al55–Mo65, Al56–Mo65, Al56–O67, Al62–Mo65, Al62–O66 and Al63–O66 formed, and Mo65–O66 and Mo65–O67 lengthened by over a fifth). So there may be an easier way, and no value counts from it.", "The single point of the path's end has a force of 0.44 eV/Å, where the run that made its structure had 0.03. That run had no spin, and the single point has moments."]}, "run_times": ["search for the step's paths with the learned potential PET-MAD and D3(BJ) (69 atoms): 2,173 s on 16 vCPUs (AMD EPYC).", "first guesses at the step's saddles with the learned potential PET-MAD and D3(BJ) (69 atoms): 250 s on 16 vCPUs (AMD EPYC).", "searches for saddles and their ends with a learned potential, and not DFT, 3 runs (69 atoms): 25 to 274 s each on one shared H100.", "turning groups about their bonds, with no energies: 2 s on 4 vCPUs (AMD EPYC).", "relaxations with a learned potential, and not DFT, 2 runs (69 atoms): 30 to 53 s each on one shared H100.", "checks of the proposed structures with the learned potential PET-MAD and D3(BJ), 2 runs (69 atoms): 15 to 251 s each on 8 vCPUs (AMD EPYC).", "r²SCAN+rVV10 relaxation in our DFT code, with the learned potential PET-MAD choosing the steps, 17 runs (64 to 69 atoms): 40 to 475 s each on 16 vCPUs (AMD EPYC, Intel Xeon).", "r²SCAN+rVV10 single point in our DFT code, with a search for lower electronic states, 19 runs (64 to 69 atoms): 150 to 536 s each on 16 vCPUs (AMD EPYC, Intel Xeon).", "r²SCAN+rVV10 relaxation of a molecule in our DFT code, with the learned potential PET-MAD choosing the steps (5 atoms): 17 s on 8 vCPUs (AMD EPYC).", "r²SCAN+rVV10 single point of a molecule in our DFT code, with a search for lower electronic states (5 atoms): 25 s on 8 vCPUs (AMD EPYC).", "r²SCAN+rVV10 search for saddles and their ends in our DFT code, with the learned potential PET-MAD choosing the steps, 2 runs (69 atoms): 541 to 8,962 s each on 16 vCPUs (AMD EPYC).", "search for the lowest product with the learned potential PET-MAD and D3(BJ) (69 atoms): 304 s on 16 vCPUs (AMD EPYC).", "rev-vdW-DF2 single point of a molecule in our DFT code, with a search for lower electronic states (5 atoms): 18 s on 8 vCPUs (AMD EPYC).", "RPBE single point of a molecule in our DFT code, with a search for lower electronic states (5 atoms): 9 s on 8 vCPUs (AMD EPYC).", "rev-vdW-DF2 single point in our DFT code, with a search for lower electronic states, 3 runs (64 to 69 atoms): 109 to 126 s each on 16 vCPUs (AMD EPYC).", "RPBE single point in our DFT code, with a search for lower electronic states, 3 runs (64 to 69 atoms): 80 to 107 s each on 16 vCPUs (AMD EPYC).", "rev-vdW-DF2 single points on 2 structures in our DFT code, with a search for lower electronic states (69 atoms): 242 s on 16 vCPUs (AMD EPYC).", "RPBE single points on 2 structures in our DFT code, with a search for lower electronic states (69 atoms): 223 s on 16 vCPUs (AMD EPYC).", "r²SCAN+rVV10 force constants by finite differences in our DFT code, 5 runs (64 to 69 atoms): 77 to 1,124 s each on 16 vCPUs (AMD EPYC, Intel Xeon).", "r²SCAN+rVV10 force constants by finite differences in our DFT code (5 atoms): 70 s on 8 vCPUs (AMD EPYC)."]}